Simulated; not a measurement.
{"formula": "MgSe2O5", "space_group": "Pbcn", "property": "point defect", "of": {"defect": "C on O's site", "site": ["O", "4c", 0, 0.4315, 0.25]}, "method": {"name": "r²SCAN supercell at one k-point, searched from several starting structures in PBEsol, corrected for its size, and set against HSE06's band edges", "program": "VASP 6.6.1, with our DFT code for the band edges and the permittivity, and pydefect 0.10.1 for the correction", "known_error": "Twenty-four acceptors' levels were 0.26 eV from measured ones on average, and mostly too deep; formation energies were 0.5 eV off for Schottky and Frenkel pairs, nearly all in halides, and a like calculation of neutral oxygen vacancies was 0.8 eV off."}, "notes": ["O₂ is taken as no richer than at 1000 K and 1 bar, and all else is at 0 K.", "The remaining notes are on the crystal's structure and ground state.", "The gap in r²SCAN is typically 20 to 30% too narrow, by our tests."], "caution": "Some of these results are doubtful; see the notes after them.", "structure": {"cell": {"a": 6.825, "b": 10.39, "c": 6.044}, "sites": [["Mg", "4c", 0, 0.0601, 0.25], ["Se", "8d", 0.1329, 0.3456, 0.0304], ["O", "4c", 0, 0.4315, 0.25], ["O", "8d", 0.1576, 0.0679, 0.5477], ["O", "8d", 0.1912, 0.2086, 0.1572]], "relaxed_in": "r²SCAN", "starting_structure": "a calculated one from the Materials Project"}, "values": {"host_band_gap_eV": 4.4, "stable_charges": [2, 1, 0, -2], "further_charges_may_be_stable": true, "transition_levels": [{"charges": "+2/+1", "above_valence_band_eV": 1.24, "below_conduction_band_eV": 3.15}, {"charges": "+1/0", "above_valence_band_eV": 2.27, "below_conduction_band_eV": 2.12}, {"charges": "0/-2", "above_valence_band_eV": 2.53, "below_conduction_band_eV": 1.87}], "formation_energy_with_fermi_level_at_valence_band_top_eV": {"+2": 3.05, "+1": 4.29, "0": 6.56, "-1": 9.21, "-2": 11.62}, "formation_energy_with_fermi_level_in_mid_gap_eV": 6.49, "growth_for_these_energies": {"favours_the_defect": "most", "chemical_potentials_from_elements_at_0_K_eV": {"C": -1.94, "O": -1.1}, "in_equilibrium_with": ["O₂ gas at 1000 K and 1 bar", "elemental Se", "solid MgCO₃ from the Materials Project"]}, "unpaired_electrons": {"+2": 0, "+1": 1, "0": 0, "-2": 0}, "capture_of_a_carrier": {"charge_before": 0, "captures": "hole", "zero_phonon_line_eV": 2.27, "relaxation_energy_eV": 2.08, "mean_phonon_energy_meV": 21, "huang_rhys_factor": null, "classical_barrier_to_nonradiative_capture_eV": 0.0, "emission_peak_if_radiative_eV": null, "emission_width_at_300_K_eV": null}}, "ground_state": {"method": "r²SCAN", "program": "our DFT code", "energy_above_hull_meV_per_atom": 0, "magnetic_order": "none"}, "notes_on_the_results": {"notes": ["Charges from +4 to −2 were calculated, in a supercell of 128 atoms whose images lie 12.4 Å apart. There, at one mean-value k-point, away from Γ, VASP relaxed 25 defect structures with PBEsol, and then, with r²SCAN, the best at each charge that the defect held. A relaxation stops, often at its first step in the second functional, once it is predicted to gain under 4 meV more in the first or 8 meV in the second, and that gain is counted. One that runs out of steps may have up to 50 meV left. The size correction (after Kumagai and Oba) uses a static permittivity of 6.8 to 11.4 by axis. Of three sites it is on the one that is lowest at a charge of −2, by 0.36 and 1.30 eV in PBEsol. Its other charges were started only there, and on another site its levels may differ.", "Aligned by the mean electrostatic potential, HSE06's valence-band top lies 0.53 eV below r²SCAN's, and its conduction-band bottom 0.37 eV above r²SCAN's, whose gap is 3.50 eV with the supercell's settings. Unless it is said below, a deep level stays put while those edges move, so its depth changes by that edge's shift.", "The level (0/−2) takes more than one electron at once (negative U), and there the charge −1 lies 0.12 eV higher.", "At a charge of −2, it has 1 O at 1.28 Å and 1 Se at 1.97 Å, where O had 2 Se at 1.84 Å (of which 1 Se is now 2.17 Å away), and lies 0.6 Å off the site, and one O atom has moved 1.8 Å towards the defect's site. At a charge of 0, it has 1 O at 1.25 Å and 1 Se at 1.79 Å, where O had 2 Se at 1.84 Å (of which 1 Se is now 4.06 Å away), and lies 1.6 Å off the site, and one Se atom has moved 1.1 Å off its site. At a charge of +1, with one unpaired electron and 54% of the atoms' spin on one Se, it has 1 O at 1.20 Å, where O had 2 Se at 1.84 Å (of which 2 Se are now 2.08 to 2.23 Å away), and lies 0.7 Å off the site, and 2 O atoms have moved 1.0 to 1.3 Å towards the defect's site. At a charge of +2, it has 1 O at 1.19 Å, where O had 2 Se at 1.84 Å (of which 2 Se are now 2.13 to 2.44 Å away), and lies 1.0 Å off the site, and one Se atom has moved 1.2 Å away from the defect's site. At a charge of +3, with one unpaired electron and 74% of the atoms' spin on one Se and one O, it has 1 O at 1.15 Å, where O had 2 Se at 1.84 Å (of which 2 Se are now 2.55 to 3.06 Å away), and lies 1.1 Å off the site, and one Se atom has moved 1.3 Å away from the defect's site.", "At a charge of +4 it or the atoms near it can rearrange, but the best such structure that was found misses being stable by 0.52 eV where it comes nearest: it has 1 O at 1.14 Å, where O had 2 Se at 1.84 Å (of which 2 Se are now 2.66 to 3.04 Å away), and lies 1.0 Å off the site, and one Se atom has moved 1.3 Å away from the defect's site.", "At a charge of 0 the defect can capture a hole from the valence-band top, which frees 2.27 eV. The atoms then move, by 19.5 amu^½ Å in mass-weighted distance, and give 2.08 eV to phonons, so the emission peaks at 0.19 eV. Of that relaxation, 0.27 eV is the correction for the cell's size, mostly for the ions' polarisation beyond it. The motion and its forces are only those within the cell. By the forces that set off that motion, the phonons' mean energy is 21 meV, and so the Huang–Rhys factor is 98. That makes the band 0.49 eV wide at half its height in the cold, and 0.79 eV at 300 K. The two states' parabolas cross 0.00 eV up, which is the classical barrier to capture without light. Any error in HSE06's gap passes into these energies. Stiff modes rule the phonons' mean energy, and far softer ones the atoms' motion, so that Huang–Rhys factor can't be trusted. By these energies so much of what the capture frees goes to phonons that it would hardly give light, so its peak and width are only for information. In our tests in GaN, this method's emission peaks were 0.15 to 0.9 eV too low.", "At a charge of +3 the last hole lies on the host, is repelled by the defect, and is bound by less than the valence-band top moves from r²SCAN to HSE06, so that charge isn't counted. Whether a charge more positive than +2 is stable isn't known, since that turns on an energy that this method can't give.", "These numbers aren't settled, and are only for information. With the Fermi level at the valence-band top, the formation energy came out at 3.06 eV at a charge of +4 and 2.54 eV at +3. Counted from the valence-band top, the runs put the level (+3/+2) at 0.51 eV.", "Only the nearest neighbours are listed, so longer bonds may be left out. HSE06 often makes so wide a gap too narrow, by a few tenths of an eV or, in the widest, by over 2 eV, so levels may lie further from one edge or both than is given, and one just inside the true gap may be missed. The edges' error also passes into the formation energies of charged states, and of those with a shallow or localised carrier."]}, "run_times": {"this_property": ["Our DFT code, r²SCAN single point (32 atoms, 24 k-points): 16 s on 4 vCPUs (AMD EPYC).", "Our DFT code, HSE06 single point with band energies (32 atoms, 18 k-points, bands at 1 k-point): 92 s on 16 vCPUs (AMD EPYC).", "Our DFT code, r²SCAN single point with band energies (32 atoms, 75 k-points, bands at 4 k-points): 11 s on 16 vCPUs (AMD EPYC).", "Our DFT code, r²SCAN DFPT Γ-point phonons, permittivity and Born charges with their ground state (32 atoms, 24 k-points, further k-points of its own for the field's response): 2.1 min on 16 vCPUs (AMD EPYC).", "pydefect, finite-size charge corrections, 29 runs: 2 to 3 s each on 4 vCPUs (AMD EPYC), summing to 73 s.", "Its runs, timed or not, include those on the perfect crystal, and any on an element, but not those behind its hull of competing phases."]}}